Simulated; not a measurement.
{"formula": "AcPdGa", "space_group": "P-6m2", "property": "electric field gradients and quadrupole couplings", "method": {"name": "r²SCAN", "program": "our DFT code", "known_error": "In our tests on 74 crystals, 83 quadrupole couplings of various elements lay typically 10% from the measured ones, and within 25% four times in five, though small ones can be far off."}, "notes": ["The gradients are for atoms at rest. Vzz is the tensor's principal value of largest size. A coupling is the size of eQVzz/h, for the isotope's tabulated quadrupole moment Q (Stone, IAEA, INDC(NDS)-0833, 2021).", "The gradient at Pd is what is left of large parts that cancel. In our repeats of gradients over 0.3 × 10²¹ V/m² that passed our other checks, our DFT code's and VASP's sizes differed by over a quarter at 3 of 36 sites of Pd and 12 of 55 of Pt.", "We haven't compared a gradient at Ac with measurement, so the known error doesn't cover it.", "The values leave out spin–orbit coupling."], "caution": "Some of these results are doubtful; see the notes after them.", "structure": {"cell": {"a": 4.512, "c": 4.254}, "sites": [["Ac", "1a", 0, 0, 0], ["Pd", "1d", "1/3", "2/3", 0.5], ["Ga", "1f", "2/3", "1/3", 0.5]], "relaxed_in": "r²SCAN", "starting_structure": "a calculated one from the Alexandria database"}, "values": {"sites": {"Ac": {"Vzz_1e21_V_per_m2": -17.2, "asymmetry": 0.0}, "Pd": {"Vzz_1e21_V_per_m2": 14.1, "asymmetry": 0.0, "isotope": "105Pd", "quadrupole_coupling_size_MHz": 224, "highest_NQR_line_MHz": 67.3}, "Ga": {"Vzz_1e21_V_per_m2": 8.7, "asymmetry": 0.0, "Vzz_axis": "along c", "isotope": "69Ga", "quadrupole_coupling_size_MHz": 36.0, "highest_NQR_line_MHz": 18.0}}}, "ground_state": {"method": "r²SCAN", "program": "our DFT code", "energy_above_hull_meV_per_atom": 0, "magnetic_order": "none"}, "notes_on_the_results": {"notes": ["By Löwdin's projections, Ga's p orbital along the axis of Vzz holds 0.64 electrons, and the two across it 0.78 each on average. These counts move charge from anions to cations, so they compare only between sites with like neighbours, and to about 0.03 electron. In our tests an imbalance of under 0.2 electron followed the gradient poorly.", "At Ac and Pd, a coarser mesh of k-points may change the gradient by up to a quarter, or by 0.04 × 10²¹ V/m² where it is small."]}, "run_times": {"this_property": ["Our DFT code, r²SCAN single point with electric field gradients (3 atoms, 16,250 k-points): 38 s on 16 vCPUs (Intel Xeon).", "Our DFT code, r²SCAN single point with electric field gradients (3 atoms, 6,156 k-points): 90 s on 4 vCPUs (Intel Xeon).", "Our DFT code, r²SCAN single point (3 atoms, 3,600 k-points): 79 s on 4 vCPUs (Intel Xeon).", "Together these used 21 vCPU-minutes."]}}